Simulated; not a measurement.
{"formula": "ZnSe", "space_group": "F-43m", "property": "the elastic constants, and the bulk, shear and Young's moduli", "method": {"name": "small strains, starting from the crystal as relaxed in vdW-DF-cx", "program": "VASP 6.6.1", "run_in": "vdW-DF-cx", "as_run": ["VASP strained the relaxed crystal, in vdW-DF-cx."], "in_general": "The cell is strained slightly along each independent direction, its atoms are relaxed, and the elastic constants are read from the stresses, in the ground state's own method and magnetic order. The moduli are Hill's means for a dense polycrystal at 0 K. They say how a perfect crystal gives at first, and nothing of when it yields or breaks. Our DFT code, VASP or ABINIT gives the forces and stresses, and our own scripts fit the constants to them. Outside our DFT code they also relax the atoms, and they correct VASP's stress for its cutoff."}, "notes": ["VASP strained the relaxed crystal, in vdW-DF-cx."], "values": {"bulk_modulus_in_GPa": 62, "shear_modulus_in_GPa": 27, "Young's_modulus_in_GPa": 71}, "structure": {"cell": {"a": 5.662}, "sites": [["Zn", "4a", 0, 0, 0], ["Se", "4c", 0.25, 0.25, 0.25]], "relaxed_in": "vdW-DF-cx", "starting_structure": "a measured one from the Crystallography Open Database"}, "notes_on_the_results": {"notes": ["Elastic constants in GPa (atoms relaxed under strains of about 1%): C₁₁ = 84.4, C₁₂ = 51.0, C₄₄ = 38.0.", "A polycrystal, by Hill's mean: bulk modulus 62.1 GPa, shear modulus 27.3 GPa, Young's modulus 71.5 GPa, Poisson's ratio 0.31."]}, "run_times": {"this_calculation": ["The learned potential PET-OMat, finite-difference Hessian to precondition DFT's relaxation, 2 runs (2 atoms): 8 to 9 s each on 4 vCPUs (AMD EPYC).", "VASP, vdW-DF-cx relaxation in a fixed cell for the elastic constants, 2 runs (2 atoms, 7×7×7 k-mesh): 25 s (2 steps) and 43 s (3 steps) on 16 vCPUs (AMD EPYC).", "Together these used 19 vCPU-minutes."]}}